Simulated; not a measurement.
{"formula": "Cr2Rh5", "space_group": "C2/c", "property": "orbital make-up of the electronic states", "method": {"name": "r²SCAN, with Löwdin's projections of the states", "program": "our DFT code", "known_error": "In our tests on 61 crystals, our DFT code and VASP agreed within 0.05 eV on a centre and 1 point on a share nine times in ten, but another choice of orbitals often changes a share by 10 to 60% of itself, and typically moves a centre by 0.1 eV, or by 0.3 for an early metal's d and 0.7 for a metal's p."}, "notes": ["Our DFT code projects the states on free atoms' orbitals, made orthogonal by Löwdin's method, and our own script averages over energy, so counts and shares are approximate.", "A shell's centre is the mean energy of the middle 80% of its filled states, over all its element's atoms, and its marks are the means around their 10% and 90% points. Its count includes its share of the bonds, so a formally empty shell has one too.", "Energies are from the Fermi level, and states are counted down to −12 eV, or −17 for Cr 3d. A shell may have gaps between its marks, so its centre is a mean and needn't be a level. Weight in a distant band can pull a mark far out, and the centre too.", "Densities of states are of both spins, and are converged to about 5%, except beside narrow peaks and in dips. Those at the Fermi level are averaged over about 0.1 eV, so beside a steep edge they take in its tail.", "The rest of the states lies in shells that aren't named, such as most elements' outer s, or in no orbital, as between the atoms. Most metals' empty p shells aren't projected on, so their neighbours' counts and shares take in part of that weight.", "The remaining notes are on the crystal's structure and ground state.", "r²SCAN puts the magnetic metals Cr, Fe and Co too low in energy beside many of their compounds, so one that has been made can seem unstable, most of all where that element is among its competing phases.", "r²SCAN can give a metal moments that are too large, or that the real one lacks, and can choose the wrong order."], "caution": "The crystal's structure or ground state is in some doubt; see the notes after the results.", "values": {"filled_shells": {"Cr 3d": {"electrons_per_atom": 4.9, "centre_eV": -2.22, "lower_mark_eV": -4.8, "upper_mark_eV": -0.5}, "Rh 4d": {"electrons_per_atom": 8.2, "centre_eV": -3.14, "lower_mark_eV": -5.3, "upper_mark_eV": -0.8}}, "states_at_the_fermi_level_per_eV_per_atom": 1.08, "mean_states_per_eV_per_atom_in_ranges_from_the_fermi_level": {"−1.5 to 0 eV": 1.15, "−0.3 to 0 eV": 1.05, "0 to 0.3 eV": 1.12, "0 to 1.5 eV": 0.88}, "shares_at_the_fermi_level_percent": {"Rh 4d": 68, "Cr 3d": 25, "the rest": 7}, "states_at_the_fermi_level_per_eV_per_atom_of_its_element": {"Cr 3d": 0.95, "Rh 4d": 1.03}}, "structure": {"cell": {"a": 11.837, "b": 4.65, "c": 6.92, "beta": 94.89}, "sites": [["Cr", "8f", 0.0723, 0.1701, 0.1069], ["Rh", "4e", 0, 0.6733, 0.25], ["Rh", "8f", 0.1392, 0.3272, 0.4635], ["Rh", "8f", 0.2155, 0.1645, 0.8189]], "relaxed_in": "r²SCAN", "starting_structure": "a calculated one from the Alexandria database"}, "ground_state": {"method": "r²SCAN", "program": "our DFT code", "energy_above_hull_meV_per_atom": 46, "magnetic_order": "antiferromagnetic"}, "notes_on_the_results": {"notes": ["Within 1.5 eV of the Fermi level the density of states, per eV and atom and averaged over about 0.1 eV, is highest (1.35) at the lower end of that range. Within 1.5 eV of the Fermi level it is lowest (0.43) at +1.20 eV.", "The remaining notes are on the crystal's structure and ground state.", "In its magnetic order, a distortion shifts atoms by up to 0.01 Å, which is averaged out in the structure that is given."]}, "run_times": {"this_property": ["Our DFT code, r²SCAN single point with density of states (28 atoms, 120 k-points, 880-point k-mesh for the density of states, spin-polarised): 5.2 min on 16 vCPUs (AMD EPYC)."]}}